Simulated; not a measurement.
{"formula": "LiCrAsO", "space_group": "Pmma", "property": "relaxed structure and formation energy", "method": {"name": "r²SCAN", "program": "dft", "known_error": "On magnetic metals in our tests, it missed measured formation enthalpies by 0.08 eV per atom and volumes by 2% on average. Its competing phases and elements may have used any of our builds. Put on one zero, their energies agreed within 0.13 meV per atom in nine of ten, but about one magnetic run in fifty ended in another state."}, "notes": ["A learned potential took the relaxation's first steps, and DFT finished it. No distortion of lower symmetry was looked for, except any that an order of spins or orbitals brings, so the crystal may be unstable against one.", "The hull is built from a list of measured and predicted phases of these elements, in the same method. Most of those were relaxed by a learned potential and then loosely by DFT, which in a few left the potential's cell as it was.", "In our tests the cohesive energies of 22 transition metals missed by 0.4 eV per atom on average, and a compound carries its elements' errors in proportion.", "The states at the Fermi level are averaged over about 0.1 eV.", "Our list of phases has no other structure of this formula, so none was compared.", "r²SCAN can give a metal moments that are too large, or that the real one lacks, and can choose the wrong order."], "caution": "Some of these results are doubtful; see the notes after them.", "structure": {"cell": {"a": 5.524, "b": 3.239, "c": 6.329}, "sites": [["Li", "2e", 0.25, 0, 0.3531], ["Cr", "2b", 0, 0.5, 0], ["As", "2e", 0.25, 0, 0.7812], ["O", "2f", 0.25, 0.5, 0.2106]], "relaxed_in": "r²SCAN", "before_relaxation": {"source": "a calculated one from the Open Quantum Materials Database", "space_group": "Pmma", "cell": {"a": 6.019, "b": 3.064, "c": 6.497}, "sites": [["Li", "2e", 0.25, 0, 0.3494], ["Cr", "2b", 0, 0.5, 0], ["As", "2e", 0.25, 0, 0.7483], ["O", "2f", 0.25, 0.5, 0.1845]]}}, "values": {"formation_energy_eV_per_atom": -1.239, "energy_above_hull_meV_per_atom": 220, "cohesive_energy_eV_per_atom": 3.93, "band_gap_eV": 0.0, "states_at_fermi_level_per_eV_per_atom": 0.1, "unenhanced_sommerfeld_coefficient_mJ_per_K2_per_mol_of_atoms": 0.24, "density_g_per_cm3": 4.4, "volume_Å3_per_atom": 14.15, "magnetic_order": "ferromagnetic", "kind_of_order_is_decided_in_this_method": false, "net_moment_μB_per_formula_unit": 2.02, "dimensions_of_bonding": 3, "is_polar": false, "nearest_neighbours_Å": {"Li–O": 1.85, "Cr–O": 1.92, "Cr–As": 2.54}, "neighbours": {"Li": "2 O at 1.85 Å (122° apart) and 3 As (1 at 2.71 and 2 at 2.89 Å)", "Cr": "2 O at 1.92 Å (180° apart), 4 As at 2.54 Å and 2 Cr at 2.76 Å [CrO₂As₄ octahedron, angles 79 to 101°]", "As": "4 Cr at 2.54 Å and 3 Li (1 at 2.71 and 2 at 2.89 Å)", "O": "2 Li at 1.85 Å and 2 Cr at 1.92 Å"}, "shortest_distances_of_other_pairs_Å": {"Li–Cr": 3.09, "Li–Li": 3.24}, "lowest_mixture_of_other_formulas": [{"formula": "LiCrO2", "space_group": "R-3m", "share_of_atoms": 0.5, "formation_energy_eV_per_atom": -2.429, "structure_is_from": "the Materials Project"}, {"formula": "CrAs", "space_group": "P6_3/mmc", "share_of_atoms": 0.25, "formation_energy_eV_per_atom": -0.404, "structure_is_from": "the Materials Project"}, {"formula": "LiAs", "space_group": "P2_1/c", "share_of_atoms": 0.25, "formation_energy_eV_per_atom": -0.572, "structure_is_from": "the Materials Project"}], "energy_above_that_mixture_meV_per_atom": 220}, "notes_on_the_results": {"notes": ["Another state ties with parallel spins, which are shown by convention.", "Through its 3 As and 2 O, Li shares edges with 2 Li and 4 Cr, and corners with 4 Li (Li–O/As–Li 122 to 146°) and 8 Cr. Through its 4 As and 2 O, Cr shares faces with 2 Cr, edges with 4 Li and 2 Cr, and corners with 8 Li and 4 Cr (Cr–As–Cr 114°).", "The formation energy is relative to bcc Li, antiferromagnetic bcc Cr, black As (not its usual form) and O₂ molecules.", "The magnetic order is undecided, since the lowest states are too close to rank with confidence.", "It has no gap, as the valence and conduction bands overlap, by at least 0.40 eV.", "Its bands, in r²SCAN, touch or overlap only slightly, and that functional can close a real gap."]}, "run_times": {"relaxation_and_ground_state": ["The learned potential PET-OMat, first guess at the structure, which DFT may not use (8 atoms): 12 s on 4 vCPUs (Intel Xeon).", "r²SCAN single point, 15 runs (8 atoms): from 10 s (320 k-points, light settings) to 41 s (504 k-points, spin-polarised, light settings) on 4 vCPUs, summing to 4.8 min.", "r²SCAN single point, 27 runs (spin-polarised): from 5 s (16 atoms, 160 k-points, light settings) to 38 s (16 atoms, 384 k-points) on 16 vCPUs, summing to 5.7 min.", "r²SCAN relaxation, 10 runs (spin-polarised): from 9 s (16 atoms, 160 k-points, 6 steps) to 37 s (16 atoms, 180 k-points, 8 steps) on 16 vCPUs, summing to 2.9 min.", "r²SCAN single point with band energies, 4 runs (8 atoms, 768 k-points, spin-polarised): from 12 s (bands at 14 k-points) to 27 s (bands at 1,040 k-points) on 16 vCPUs, summing to 80 s.", "Together these used 3.0 vCPU-hours."]}}